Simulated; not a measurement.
{"formula": "Hg2GeSiP4", "space_group": "I-4", "property": "quasiparticle band gap", "method": {"name": "G₀W₀ from r²SCAN, without phonons or spin–orbit coupling, but for the values that name the coupling", "program": "dft", "known_error": "In our tests on 16 semiconductors with heavy atoms, none an oxide, G₀W₀ from r²SCAN missed the measured band gap by 0.2 eV on average without spin–orbit coupling, and by 0.13 with it."}, "notes": ["For the gap with spin–orbit coupling, each band edge is moved as the coupling moves it in r²SCAN.", "The DFT code gives the quasiparticle levels, and our own scripts extrapolate them in plane waves and k-points and interpolate them onto a denser mesh of k-points."], "caution": "Some of these results are doubtful; see the notes after them.", "structure": {"cell": {"a": 5.691, "c": 10.748}, "sites": [["Hg", "2a", 0, 0, 0], ["Hg", "2c", 0, 0.5, 0.25], ["Ge", "2b", 0, 0, 0.5], ["Si", "2d", 0, 0.5, 0.75], ["P", "8g", 0.2124, 0.2562, 0.628]], "relaxed_in": "r²SCAN", "starting_structure": "a calculated one from the Open Quantum Materials Database"}, "values": {"band_gap_eV": 1.38, "gap_type": "direct", "valence_top_at": "Γ", "conduction_bottom_at": "Γ", "least_direct_gap_eV": 1.38, "numerical_error_eV": 0.06, "quasiparticle_weight_at_valence_top": 0.77, "quasiparticle_weight_at_conduction_bottom": 0.78, "gap_between_the_same_states_in_r²SCAN_eV": 0.99, "gap_between_the_same_states_with_bare_exchange_eV": 6.2, "band_gap_with_spin_orbit_eV": 1.37, "least_direct_gap_with_spin_orbit_eV": 1.37}, "ground_state": {"method": "r²SCAN", "program": "dft", "energy_above_hull_meV_per_atom": 4, "band_gap_eV": 0.99, "band_gap_with_spin_orbit_eV": 0.99, "magnetic_order": "none"}, "notes_on_the_results": {"notes": ["Those differ slightly, which adds to the error of any difference between the runs, and can by itself fail a check.", "On 75 k-points, with the screening and the empty bands cut off at 100 eV, G₀W₀'s gap is an unconverged 1.40 eV. Extrapolating the mesh, from 32 and 75 points, changes that by +0.03 eV. Extrapolating the basis, by runs with harder PAW files and cutoffs of up to 260 eV on a coarser mesh, and by a remainder that is fitted to higher cutoffs in small cells, changes it by −0.05 eV. The numerical error is about ±0.06 eV, mostly from the basis.", "Spin–orbit coupling changes r²SCAN's gap by under 0.02 eV."]}, "run_times": {"this_property": ["G₀W₀@r²SCAN quasiparticle energies with their ground state, 2 runs (8 atoms, 434 bands, 100 eV screening cutoff): 11 s (4 k-points) and 22 s (32 k-points) on 4 vCPUs (AMD EPYC).", "G₀W₀@r²SCAN quasiparticle energies with their ground state (8 atoms, 75 k-points, 434 bands, 100 eV screening cutoff): 24 s on 16 vCPUs (AMD EPYC).", "G₀W₀@r²SCAN quasiparticle energies with their ground state, 3 runs (8 atoms, 4 k-points): from 53 s (464 bands, 105 eV screening cutoff) to 7.4 min (1,696 bands, 260 eV screening cutoff) on 4 vCPUs (AMD EPYC), summing to 11 min.", "r²SCAN single point with band energies (8 atoms, 128 k-points, bands at 12 k-points): 10 s on 4 vCPUs (AMD EPYC).", "r²SCAN+SOC single point with band energies (8 atoms, 5×5×5 k-mesh, with a search for the band edges over many further k-points): 10 s on 16 vCPUs (AMD EPYC).", "Together these used 55 vCPU-minutes."]}}